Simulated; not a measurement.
{"step": "N2H4* → 2 NH2*", "covered_by": "Br*, 7 in the cell, or 6.3 a nm²", "face": "Mo(321)", "about": "Part of a network of reactions for the thermal atomic layer deposition of Mo on itself. The slab was cut from the crystal at rev-vdW-DF2's lattice (a = 3.149 Å), and is 8.2 Å thick, with its lowest 45% of atoms held. It has narrow (110) terraces, between close-packed steps. In rev-vdW-DF2's tests of this slab with Cl, CO and an adatom, a finer k-mesh than the energies' moved an energy of adsorption by up to 0.02 eV (0.9%), a wider cell (where the site was the same) by 0.010 eV (0.5%), and more held layers by 0.007 eV (0.4%), where the percentages are of those energies' mean size.", "method": "Plane-wave PAW DFT in our DFT code. rev-vdW-DF2 made the structures and vibrations, from starts that learned potentials proposed, and r²SCAN+rVV10, optB88-vdW and RPBE are single points on those structures. optB88-vdW is close kin to rev-vdW-DF2, so their agreement shows little. RPBE has no dispersion, so it binds large fragments too weakly, to the slab and to each other. A star marks what is adsorbed. Energies are electronic, with no zero-point energy unless they say so. PET-MAD ran with D3 dispersion. The slab is Mo66, with its lowest 30 atoms held, in a cell of 1.11 nm² by 25 Å, with a dipole correction. Its k-mesh is 2×2 shifted for structures and 3×3 for energies, which are extrapolated from a Gaussian smearing of 0.2 eV. Each energy had a search for lower electronic states. rev-vdW-DF2's also tested for a magnet, and the other methods have spin only where it found one. In a bond or a structure the slab's atoms are marked (s) and the layer's (l), and z is from the slab's highest atom under the layer alone. Atoms count as bonded within 1.22 times the sum of their covalent radii plus 0.1 Å, and hollows of different stacking aren't told apart. Wavenumbers are with the slab held still, so by the reduced mass the stretch of a bond to one of its atoms is too low, by up to about half where that atom is much the lighter. The layer is held still too, so the stretch of a heavy atom's bond to one of its light atoms can be several times too low. The layer's copies are spectators, and whatever the equation names is added to them. Every structure has that same count, which stay whole on the slab but are arranged anew, and its energy is taken against the layer alone, as its own search arranged it, which needn't be the lowest way. What is added can squeeze the spectators into the rest of a small cell, which can cost more than on a wide face at this coverage. Only a metal atom that is added, bare or in a complex, may bond to spectators, and not if one of its ligands is their like. Any other bond to one counts as another species, and so as another step. Whether such a layer would form, or last at a process's temperature, isn't tested here. Each reactant and product is at its lowest found, in a cell of its own with the whole layer.", "the_layer_alone_in_rev-vdW-DF2": {"copies_by_their_bonds": {"Br to 3 Mo": 4, "Br to 2 Mo": 3}}, "search": "The learned potential PET-MAD began 18 scans and 40 guesses with the bonds half made, tried tops in 112 further arrangements of the spectators, and refined the lowest. DFT tried 3 of its lowest paths, and a lower one may exist. Moves between sites, of the spectators too, are taken to be faster than the step.", "known_errors": ["Against 15 barriers of small molecules on Ru, Rh, Ir and NiAl, derived from measurements (three are those of functionals that match molecular beams, one of them RPBE), the mean absolute error was 0.41 eV (46% of the mean size) in rev-vdW-DF2, 0.50 (55%) in r²SCAN+rVV10, 0.35 (39%) in optB88-vdW and 0.16 (18%) in RPBE. On average rev-vdW-DF2 put the 7 from the gas 0.56 eV (77%) too low, the 5 splittings on the surface 0.29 eV (31%) too low and the 3 recombinations 0.28 eV (22%) too high. In rev-vdW-DF2, 29 differences between them of over 0.2 eV (0.87 on average) were 58% off, and 86% had the right sign. So rev-vdW-DF2 missed our pass mark (0.2 eV and 25%, with differences under 50% off and 85% right in sign). RPBE met it. Trends between faces are barely tested. No measured case had a halogen, a precursor or a large ligand, or was on Mo or a silicide.", "That check is of clean faces. Among spectators only two values were checked, water's binding among O on Ru and CO's barrier to burning among O on Rh (with 0.44 of a layer, against the measured 0.5), and the mean absolute error was 0.18 eV (20% of the mean size) in rev-vdW-DF2, 0.33 (37%) in r²SCAN+rVV10, 0.18 (21%) in optB88-vdW and 0.27 (30%) in RPBE. These are too few for a pass.", "A lower arrangement may exist. A fragment that is no step's reactant has seldom had such a start.", "Of 161 random states and tops on covered faces, a search twice as long from another seed found one lower by over 0.1 eV for 29 (18%), by 1.12 eV at most, and only a higher one for 25. It found one for 1 of the 2 that had none.", "In 14 random cases with no spin in the narrower cells, VASP's r²SCAN+rVV10 gave the saddles' heights over their two ends within 0.008 eV of this program's on average (1.0% of their mean size), and 0.04 eV at worst."], "outcome": "The top is a saddle that was converged on DFT's forces, with a negative curvature along its mode. DFT relaxations from its two sides gave the structures before and after it. Those could stop at 0.05 eV/Å, so either may be a shelf and no true minimum.", "top_above_the_reactants_eV": {"covered": {"rev-vdW-DF2": 0.52, "r²SCAN+rVV10": 0.59, "optB88-vdW": 0.52, "RPBE": 0.57, "range": "0.07 eV, 13% of their mean size (0.07 eV without RPBE)"}, "clean": {"rev-vdW-DF2": 0.15, "r²SCAN+rVV10": 0.21, "optB88-vdW": 0.12, "RPBE": 0.12}}, "top_above_the_free_molecule_eV": {"covered": {"rev-vdW-DF2": -1.0, "r²SCAN+rVV10": -1.09, "optB88-vdW": -1.02, "RPBE": 0.09, "range": "1.18 eV, 148% of their mean size (0.09 eV without RPBE)", "signs": "differ, but only by RPBE's"}, "clean": {"rev-vdW-DF2": -1.72, "r²SCAN+rVV10": -1.85, "optB88-vdW": -1.73, "RPBE": -1.02}}, "top_above_the_products_eV": {"covered": {"rev-vdW-DF2": 3.26, "r²SCAN+rVV10": 3.55, "optB88-vdW": 3.27, "RPBE": 3.33, "range": "0.29 eV, 9% of their mean size (0.29 eV without RPBE)"}, "clean": {"rev-vdW-DF2": 3.62, "r²SCAN+rVV10": 3.94, "optB88-vdW": 3.64, "RPBE": 3.62}}, "reaction_energy_eV": {"covered": {"rev-vdW-DF2": -2.74, "r²SCAN+rVV10": -2.96, "optB88-vdW": -2.74, "RPBE": -2.76, "range": "0.22 eV, 8% of their mean size (0.22 eV without RPBE)", "signs": "agree"}, "clean": {"rev-vdW-DF2": -3.47, "r²SCAN+rVV10": -3.73, "optB88-vdW": -3.52, "RPBE": -3.5}}, "rise_of_the_top_from_the_clean_face_eV": {"rev-vdW-DF2": 0.72, "r²SCAN+rVV10": 0.75, "optB88-vdW": 0.71, "RPBE": 1.11, "range": "0.40 eV, 49% of their mean size (0.04 eV without RPBE)", "signs": "agree"}, "rates": {"about": "By transition-state theory, at kT/h over the highest in free energy of the top and the two sides, with no tunnelling, diffusion or count of equivalent paths. Where two fragments meet, a constant is per site, and is to be multiplied by both coverages. The adsorbate's atoms vibrate harmonically on a rigid slab, with imaginary modes and those under 50 cm⁻¹ raised to that, which understates the entropy of what is loosely bound. They leave out the layer's own vibrations and the entropy of its arrangements.", "°C": [200, 300, 400], "forward": {"rev-vdW-DF2_zero_point_change_to_the_top_eV": -0.09, "rev-vdW-DF2_prefactor_over_the_top_at_300_°C_per_s": "6.9e+12", "log10_rate_constant_per_s": {"rev-vdW-DF2": [8.2, 9.1, 9.7], "r²SCAN+rVV10": [7.5, 8.5, 9.2], "optB88-vdW": [8.2, 9.1, 9.7], "RPBE": [7.7, 8.7, 9.3], "range": [0.7, 0.6, 0.5], "range_without_RPBE": [0.7, 0.6, 0.5]}}, "backward": {"rev-vdW-DF2_zero_point_change_to_the_top_eV": 0.0, "rev-vdW-DF2_prefactor_over_the_top_at_300_°C_per_s": "3.1e+12", "log10_rate_constant_per_s": {"rev-vdW-DF2": [-22.2, -16.2, -11.9], "r²SCAN+rVV10": [-25.3, -18.7, -14.1], "optB88-vdW": [-22.3, -16.2, -11.9], "RPBE": [-23.0, -16.8, -12.4], "range": [3.1, 2.5, 2.2], "range_without_RPBE": [3.1, 2.5, 2.2]}}, "from_the_gas": {"about": "Of an ideal gas that is trapped at every collision, and then either leaves or takes this step, on 15 sites a nm². It assumes a free way to where the path begins, which may be a ready hole in the layer, so the real chance may be orders of magnitude lower.", "collisions_per_site_and_s_at_10_Pa": [14000.0, 13000.0, 12000.0], "log10_chance_per_collision_if_the_way_in_is_free": {"rev-vdW-DF2": [0.0, 0.0, 0.0], "r²SCAN+rVV10": [0.0, 0.0, 0.0], "optB88-vdW": [0.0, 0.0, 0.0], "RPBE": [-5.6, -5.4, -5.2], "range": [5.6, 5.4, 5.2], "range_without_RPBE": [0.0, 0.0, 0.0]}}}, "in_rev-vdW-DF2": {"apart": {"N2H4*": "N to 1 Mo (×2)", "NH2*": "N to 2 Mo"}, "along_the_path": {"before": {"eV_against_the_top_on_the_structures_mesh": -0.35, "parting_N1–N4_Å": 1.46, "bonded": "N to 1 Mo (×2)"}, "top": {"eV_against_the_top_on_the_structures_mesh": 0.0, "parting_N1–N4_Å": 1.79, "bonded": "N to 1 Mo (×2)"}, "after": {"eV_against_the_top_on_the_structures_mesh": -2.61, "parting_N1–N4_Å": 2.98, "bonded": "N to 2 Mo (×2)"}}, "at_the_top": {"bonds_to_the_slab_Å": {"N1–Mo(s)": [2.21], "N4–Mo(s)": [2.18]}, "own_bonds_Å": {"N1–H2": 1.03, "N1–H3": 1.03, "N1–N4": 1.79, "N4–H5": 1.03, "N4–H6": 1.03}, "bader_charge_e": -0.22, "bader_charges_e": {"N1": -0.86, "H2": 0.37, "H3": 0.37, "N4": -0.85, "H5": 0.37, "H6": 0.38}, "work_function_eV": {"the_layer_alone": 4.72, "with_it": 4.49}, "wavenumbers_cm-1": "580i 190 222 258 346 378 544 601 943 954 1012 1126 1429 1451 3166 3255 3289 3371", "to_the_nearest_spectators_Å": ["H5–Br(l) 2.69", "H2–Br(l) 2.75", "N1–Br(l) 3.03"], "structure_Å": "N1 0.00 0.00 1.22; H2 0.95 -0.32 0.96; H3 -0.12 -0.15 2.24; N4 0.43 1.74 1.12; H5 1.12 1.83 1.87; H6 -0.47 2.12 1.45; Mo(s) -1.78 -0.56 0.03; Mo(s) 1.03 2.55 -0.81; Br(l) 3.67 0.97 1.70; Br(l) 1.68 -2.76 2.00; Br(l) -2.81 0.45 2.26"}}, "doubts": ["The barrier to getting through the layer from the gas has no estimate here, and may be what limits this step."], "run_times": ["a search for a fragment's layers with the learned potential PET-MAD (80 atoms): 1,200 s on 16 vCPUs (AMD EPYC).", "anneals by molecular dynamics, and relaxations with a learned potential, and not DFT (73 atoms): 96 s on one shared H100.", "relaxations with a learned potential, and not DFT (73 atoms): 1 s on one shared H100.", "rev-vdW-DF2 relaxation of a slab in our DFT code, 4 runs (73 atoms): 66 to 90 s each on 16 vCPUs (AMD EPYC).", "rev-vdW-DF2 single point on a slab in our DFT code, with a search for lower electronic states, 3 runs (73 to 79 atoms): 28 to 418 s each on 16 vCPUs (AMD EPYC).", "a search for a fragment's poses with the learned potential PET-MAD (72 atoms): 180 s on 16 vCPUs (AMD EPYC).", "a search for a step's saddles with the learned potential PET-MAD, 2 runs (72 to 79 atoms): 911 to 1,104 s each on 16 vCPUs (AMD EPYC).", "a search for a fragment's poses among spectators with the learned potential PET-MAD (79 atoms): 280 s on 16 vCPUs (Intel Xeon).", "rev-vdW-DF2 search for a saddle and its ends in our DFT code, with the learned potential PET-MAD choosing the steps (79 atoms): 1,070 s on 16 vCPUs (AMD EPYC).", "r²SCAN+rVV10 single point on a slab in our DFT code, with a search for lower electronic states, 2 runs (73 to 79 atoms): 143 to 178 s each on 16 vCPUs (AMD EPYC).", "optB88-vdW single point on a slab in our DFT code, with a search for lower electronic states, 2 runs (73 to 79 atoms): 58 to 119 s each on 16 vCPUs (AMD EPYC, Intel Xeon).", "RPBE single point on a slab in our DFT code, with a search for lower electronic states, 2 runs (73 to 79 atoms): 48 s each on 16 vCPUs (AMD EPYC).", "rev-vdW-DF2 force constants of an adsorbate by finite differences in our DFT code (79 atoms): 625 s on 16 vCPUs (AMD EPYC)."]}